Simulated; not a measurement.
{"formula": "Rb2KYCl6", "space_group": "P2_1/c", "property": "orbital make-up of the electronic states", "method": {"name": "r²SCAN+rVV10, with Löwdin's projections of the states", "program": "our DFT code", "known_error": "In our tests on 61 crystals, our DFT code and VASP agreed within 0.05 eV on a centre and 1 point on a share nine times in ten, but another choice of orbitals often changes a share by 10 to 60% of itself, and typically moves a centre by 0.1 eV, or by 0.3 for an early metal's d and 0.7 for a metal's p."}, "notes": ["Our DFT code projects the states on free atoms' orbitals, made orthogonal by Löwdin's method, and our own script averages over energy, so counts and shares are approximate.", "A shell's centre is the mean energy of the middle 80% of its filled states, over all its element's atoms, and its marks are the means around their 10% and 90% points. Its count includes its share of the bonds, so a formally empty shell has one too.", "Energies are from the valence-band top, and states are counted down to −17 eV. A shell may have gaps between its marks, so its centre is a mean and needn't be a level. Weight in a distant band can pull a mark far out, and the centre too.", "The shares of the highest filled and the lowest empty state are means over any states that are degenerate with them. Those within 0.3 eV can differ, since a flatter band nearby can outweigh that state.", "The rest of the states lies in shells that aren't named, such as most elements' outer s, or in no orbital, as between the atoms. Most metals' empty p shells aren't projected on, so their neighbours' counts and shares take in part of that weight.", "The d shell of Y is wide enough to take in part of the neighbours' states, so its weight in the filled states can be too high.", "These states are calculated without spin–orbit coupling, which would split Rb 4p.", "The remaining notes are on the crystal's structure and ground state.", "The gap of a halide in r²SCAN+rVV10 is typically 25 to 35% too narrow, by our tests."], "values": {"filled_shells": {"Rb 4p": {"electrons_per_atom": 6.0, "centre_eV": -8.13, "lower_mark_eV": -8.2, "upper_mark_eV": -8.1}, "K 3p": {"electrons_per_atom": 6.0, "centre_eV": -10.73, "lower_mark_eV": -10.8, "upper_mark_eV": -10.7}, "Y 4d": {"electrons_per_atom": 1.6, "centre_eV": null, "lower_mark_eV": null, "upper_mark_eV": -1.0}, "Cl 3p": {"electrons_per_atom": 5.6, "centre_eV": -0.75, "lower_mark_eV": -1.6, "upper_mark_eV": -0.1}}, "shares_within_0.3_eV_of_the_valence_band_top_percent": {"Cl 3p": 99, "the rest": 1}, "shares_within_0.3_eV_of_the_conduction_band_bottom_percent": {"Y 4d": 80, "Cl 3p": 10, "the rest": 10}, "shares_of_the_highest_filled_state_percent": {"Cl 3p": 99, "the rest": 1}, "shares_of_the_lowest_empty_state_percent": {"Y 4d": 77, "Cl 3p": 7, "the rest": 16}}, "structure": {"cell": {"a": 7.408, "b": 7.966, "c": 12.972, "beta": 123.9}, "sites": [["Rb", "4e", 0.222, 0.0757, 0.7496], ["K", "2a", 0, 0, 0], ["Y", "2d", 0.5, 0, 0.5], ["Cl", "4e", 0.1603, 0.1767, 0.4523], ["Cl", "4e", 0.2735, 0.7189, 0.4439], ["Cl", "4e", 0.3719, 0.0336, 0.2671]], "relaxed_in": "r²SCAN+rVV10", "starting_structure": "a calculated one from the Alexandria database"}, "ground_state": {"method": "r²SCAN+rVV10", "program": "our DFT code", "energy_above_hull_meV_per_atom": 9, "magnetic_order": "none"}, "notes_on_the_results": {"notes": ["Part of Y 4d lies far down, among the s bands, which pull its lower mark down to −13.0 eV, and can pull its centre too, which comes out at −2.86 eV, so neither is given as a value.", "The highest energy at which Rb 4p holds most of the states is −8.07 eV, and the next band begins 6.00 eV above that. The highest energy at which K 3p holds most of the states is −10.67 eV, and the next band begins 2.45 eV above that."]}, "run_times": {"this_property": ["Our DFT code, r²SCAN+rVV10 single point with density of states (20 atoms, 48 k-points, 336-point k-mesh for the density of states): 41 s on 16 vCPUs (AMD EPYC)."]}}